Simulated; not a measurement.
{"formula": "TiCo5Ga4", "space_group": "P4/mmm", "property": "magnetocrystalline anisotropy and orbital moments", "method": {"name": "r²SCAN with spin–orbit coupling, in the projected form, by second variation, summed by tetrahedra", "program": "dft", "known_error": "On 20 ferromagnetic metals in our tests, given their measured structures and orders, it had the measured easy direction for 16 and the anisotropy constant within a factor of two for 10, but another order can reverse its sign. r²SCAN has no unique form for spins that can tilt. On 60 random magnets with small cells, in the DFT code but with smearing, older PAW data and coarser k-meshes, the spin–orbit part in its multicollinear form, which we trust less, differed from the projected form's by a median of 21%, and had the other sign for 6. In the projected form, second variation came within 10% of self-consistent runs for 56 of the 58 of those that had both."}, "notes": ["The anisotropy is for 0 K, and includes the dipolar energy. We haven't tested the orbital moments against measurements.", "The remaining notes are on the crystal's structure and ground state.", "r²SCAN puts the magnetic metals Cr, Fe and Co too low in energy beside many of their compounds, so one that has been made can seem unstable, most of all where that element is among its competing phases.", "r²SCAN can give a metal moments that are too large, or that the real one lacks, and can choose the wrong order."], "structure": {"cell": {"a": 2.934, "c": 13.939}, "sites": [["Ti", "1a", 0, 0, 0], ["Co", "1d", 0.5, 0.5, 0.5], ["Co", "2h", 0.5, 0.5, 0.1009], ["Co", "2h", 0.5, 0.5, 0.3016], ["Ga", "2g", 0, 0, 0.2034], ["Ga", "2g", 0, 0, 0.4011]], "relaxed_in": "r²SCAN", "starting_structure": "a calculated one from the Alexandria database"}, "values": {"anisotropy_constant_MJ_per_m3": 0.0098, "anisotropy_energy_meV_per_magnetic_atom": 0.0015, "easy_axis": "c", "direction_is_clear_of_the_k_point_error": false, "orbital_moments_μB": {"spins along c": {"Co1": 0.031, "Co2": 0.036, "Co3": 0.033}, "spins along a": {"Co1": 0.035, "Co2": 0.034, "Co3": 0.04}}}, "ground_state": {"method": "r²SCAN", "program": "dft", "energy_above_hull_meV_per_atom": 61, "magnetic_order": "antiferromagnetic"}, "notes_on_the_results": {"notes": ["In the calculated order, spins are opposed in all of the Co1–Co3 pairs at 2.77 Å and in all of the Co2–Co3 pairs at 2.80 Å. An element's sites are numbered as they come in the structure. The real crystal's pattern can be another.", "Spin–orbit coupling is added to the collinear state by second variation. In r²SCAN the spin moments within atomic spheres are Co1 ±0.81, Co2 ±1.02, Co3 ±0.88 μB.", "The easy axis comes out as c. Spins at right angles to it, along a, cost 0.0015 meV per magnetic atom more, so K = 0.0098 MJ/m³, to within about 0.0051 from the k-points and how they are summed. K is too near its error, so which direction is easier isn't settled.", "In meV per magnetic atom, the energy along a less that along c is made of +0.0107 from spin–orbit coupling in second variation with smearing, +0.0008 from removing the smearing and −0.0100 from the dipolar fields between the atoms (without a sample's shape). Half the change in each element's spin–orbit energy is Ti +0.0022, Co +0.0022, Ga +0.0059. That splits what two elements cause together equally between them, and would add up to the first part if second order were exact.", "Orbital moments are means over a site's atoms, projected on orthogonalised (Löwdin) atomic orbitals, in second variation, and positive where parallel to the atom's spin.", "The dipolar part is summed over the spin density of the run without spin–orbit coupling. It leaves out each atom's field on itself, taking an atom to be all the points that lie nearest to it. With touching spheres as the atoms, it would be −0.0093 meV per magnetic atom, in place of −0.0100.", "In its projected form, r²SCAN sees the spin density only along the direction that is being tested, so a tilt of the spins away from that direction has no exchange field.", "The finest k-mesh has 1,296 points. The directions' energies are summed on it by tetrahedra, which have no smearing but converge more slowly with the k-mesh. The density, the spin and orbital moments and the elements' shares have a Gaussian smearing of 0.1 eV. The PAW data and the cutoff, of 561 eV, are the defaults of the DFT code."]}, "run_times": {"this_property": ["r²SCAN single point (20 atoms, 162 k-points, spin-polarised): 20 s on 8 vCPUs (Intel Xeon).", "NumPy and SciPy, dipolar sum over the spin density: 7 s on 8 vCPUs (Intel Xeon).", "r²SCAN single point with force-theorem magnetic anisotropy, continued from the converged state, 2 runs (20 atoms, 162 k-points, spin-polarised): 80 s and 4.0 min (1,296-point k-mesh for the non-self-consistent bands) on 8 vCPUs (Intel Xeon).", "Together these used 46 vCPU-minutes."]}}